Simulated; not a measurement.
{"material": "OsO₂ on β-Ga₂O₃(100)", "family": "contacts to zinc oxide and gallium oxide", "design": {"semiconductor": "beta-Ga2O3", "face": "(100)", "contact": "OsO2"}, "name": "OsO₂ on β-Ga₂O₃(100)", "semiconductor": "beta-Ga2O3", "semiconductor_face": "(100)", "contact": "OsO2", "contact_structure": "relaxed from COD 9007542", "contact_space_group": "P4_2/mnm", "spin": "none, so any magnetic order is left out", "terminating_element": null, "segregated_element": null, "method": "Periodic cells of alternating semiconductor and contact, each with two interfaces and its own orientation of the contact, which takes the strain. The learned potential PET-MAD chose each cell's endings and arrangement. The DFT code then relaxed all but the semiconductor's middle in r²SCAN (PAW, 480 eV). A barrier joins r²SCAN's Fermi level to the bulk's HSE06 band edges through the electrostatic potential in that middle. It and the interface energy are means of the cell's two interfaces. The interface energy is against the bulk semiconductor and the strained contact, whose strain energy is the learned potential's, at the chemical potentials given, which are in the middle of any range that is left free, and against the pure element for any added atoms. That with no reservoir has each cell at the potentials that favour it least, of those that the two crystals allow. A relaxation has settled once its forces are under 0.12 eV/Å and the next step promises under 0.03 eV, or once they are under 0.35 eV/Å and two steps have gained under 0.03 eV.", "check_against_measurements": {"summary": "This method failed its comparison with measurements on such contacts. Against published electron barriers of 28 contacts on ZnO and β-Ga₂O₃, it was 0.57 eV off (root mean square), and 0.28 eV too low on average. The difference between two contacts was 0.75 eV off, which is worse than the 0.25 eV of predicting none, as it makes barriers vary with the metal far more than measured ones do. Compounds and interface energies are unchecked. That comparison came before the search was made to favour stoichiometric faces, and a rerun of most of its cases was still worse than predicting none. The calculated gaps of ZnO and β-Ga₂O₃ are only 2.50 and 4.19 eV, against a measured 3.35 (as quoted in Allen's thesis, University of Canterbury, 2008) and 4.88 (as quoted by Mock et al., Physical Review B 96, 245205, 2017), so hole barriers are probably too low. So these values are this method's, and aren't known to be a real contact's.", "properties": {}}, "notes": ["every interface is clean and at 0 K; the search lets the outer 3 to 4 Å of each crystal mix, which for a reactive metal can take up most or all of the contact, as that may be only 11 Å thick", "the search is short and can miss the lowest arrangement, and the barriers have no image lowering or band bending", "the k-mesh is shifted to leave out the zone's centre, so states at a band's very edge aren't sampled; a negative barrier means that the Fermi level lies in the band, and its size is rough"], "caution": "Some of these results are doubtful; see the notes after them.", "electron_barrier_eV": 2.7, "hole_barrier_eV": 1.49, "hse06_band_gap_eV": 4.19, "interface_energy_J_per_m2": 0.69, "interface_energy_with_no_reservoir_J_per_m2": 1.64, "values_are": "means over the cells", "cells_without_a_result": 0, "barrier_standard_error_eV": 0.19, "barrier_standard_error_is": "from the 0.27 eV by which such a contact's cells usually scatter", "chemical_potentials_against_the_elements_eV": {"Ga": -4.04, "O": -0.79, "Os": -1.57}, "cells": [{"contact_face": "(101)", "contact_strains_percent": [5.8, 2.0], "area_angstrom2": 52.9, "formula": "Ga48O112Os16", "electron_barrier_eV": 2.7, "hole_barrier_eV": 1.48, "interface_energy_J_per_m2": 0.7, "k_mesh": [6, 4, 1], "largest_force_eV_per_angstrom": 0.06, "relaxation_settled": true, "thickest_mixed_layer_angstrom": 0.0, "contact_atoms": 56, "contact_atoms_over_3.6_angstrom_from_the_semiconductors": 40, "structure_from_the_learned_potential": {"lattice_angstrom": [[0.0, 5.808, 0.0], [-9.115, 0.0, 0.0], [-0.729, 0.767, 36.994]], "species": ["O", "O", "O", "O", "Os", "Os", "Os", "Os", "O", "O", "O", "O", "O", "O", "O", "O", "O", "Ga", "O", "O", "O", "O", "O", "Ga", "Ga", "Ga", "Ga", "Ga", "O", "O", "O", "O", "O", "O", "Ga", "Ga", "Ga", "Ga", "Ga", "Ga", "O", "O", "O", "O", "O", "O", "O", "O", "O", "O", "O", "O", "Ga", "Ga", "Ga", "Ga", "Ga", "Ga", "O", "O", "O", "O", "O", "O", "Ga", "Ga", "Ga", "Ga", "Ga", "Ga", "O", "O", "O", "O", "O", "O", "O", "O", "O", "O", "O", "O", "Ga", "Ga", "Ga", "Ga", "Ga", "Ga", "O", "O", "O", "O", "O", "O", "Ga", "Ga", "Ga", "Ga", "Ga", "Ga", "O", "O", "O", "O", "O", "O", "O", "O", "O", "O", "O", "O", "Ga", "Ga", "Ga", "Ga", "Ga", "Ga", "O", "O", "O", "O", "O", "O", "Ga", "Ga", "Ga", "Ga", "Ga", "O", "O", "O", "O", "O", "Ga", "O", "O", "O", "O", "O", "O", "O", "O", "O", "Os", "Os", "Os", "Os", "O", "O", "O", "O", "O", "O", "O", "O", "Os", "Os", "Os", "Os", "O", "O", "O", "O", "O", "O", "O", "O", "Os", "Os", "Os", "Os", "O", "O", "O", "O"], "cartesian_positions_angstrom": [[-7.326, 1.48, -15.546], [-6.993, 4.401, -15.552], [-2.75, 1.497, -15.519], [-2.412, 4.353, -15.503], [-3.76, 3.055, -14.633], [-8.317, 3.051, -14.632], [-5.978, 0.148, -14.626], [-1.42, 0.151, -14.6], [-4.98, 1.663, -14.19], [-4.766, 4.601, -14.185], [-0.205, 4.578, -14.145], [-0.417, 1.686, -14.133], [-7.192, 3.002, -13.348], [-7.057, 0.083, -13.314], [-2.496, 0.093, -13.285], [-2.829, 2.984, -13.165], [-4.576, 1.684, -10.989], [-3.03, 2.942, -10.825], [-4.577, 4.205, -10.966], [-1.488, 1.683, -10.946], [-1.488, 4.209, -10.926], [-7.604, 1.694, -10.914], [-7.606, 4.2, -10.889], [-6.085, 2.944, -10.703], [-0.002, 2.944, -10.66], [-4.557, 0.047, -10.097], [-1.514, 0.047, -10.06], [-7.595, 0.049, -10.049], [-3.046, 0.059, -9.024], [-6.063, 0.059, -9.012], [-0.0, 0.06, -8.992], [-3.039, 2.915, -8.867], [-6.076, 2.915, -8.802], [-9.114, 2.917, -8.772], [-4.538, 2.948, -7.82], [-1.545, 2.948, -7.806], [-7.587, 2.949, -7.772], [-3.042, 5.764, -7.068], [-6.068, 5.76, -7.064], [-0.005, 5.756, -7.057], [-4.55, 4.555, -6.942], [-1.53, 4.559, -6.94], [-7.589, 4.566, -6.928], [-4.55, 1.349, -6.862], [-1.532, 1.346, -6.859], [-7.59, 1.341, -6.85], [-3.039, 0.162, -5.032], [-0.003, 0.16, -5.036], [-6.07, 0.161, -5.034], [-3.038, 2.77, -4.931], [0.0, 2.77, -4.931], [-6.076, 2.77, -4.931], [-1.519, 1.561, -4.864], [-7.596, 1.561, -4.864], [-4.557, 1.561, -4.864], [-3.038, 4.38, -4.054], [0.0, 4.38, -4.054], [-6.076, 4.38, -4.054], [-1.519, 4.423, -3.02], [-7.596, 4.423, -3.02], [-4.557, 4.423, -3.02], [-1.519, 1.426, -2.931], [-7.596, 1.426, -2.931], [-4.557, 1.426, -2.931], [0.0, 1.469, -1.897], [-6.076, 1.469, -1.897], [-3.038, 1.469, -1.897], [-1.519, 4.288, -1.087], [-7.596, 4.288, -1.087], [-4.557, 4.288, -1.087], [0.0, 3.079, -1.02], [-6.076, 3.079, -1.02], [-3.038, 3.079, -1.02], [0.0, 5.69, -0.913], [-6.076, 5.69, -0.913], [-3.038, 5.69, -0.913], [-1.519, 4.504, 0.913], [-7.596, 4.504, 0.913], [-4.557, 4.504, 0.913], [-1.519, 1.308, 1.02], [-7.596, 1.308, 1.02], [-4.557, 1.308, 1.02], [0.0, 0.099, 1.087], [-6.076, 0.099, 1.087], [-3.038, 0.099, 1.087], [-1.519, 2.918, 1.897], [-7.596, 2.918, 1.897], [-4.557, 2.918, 1.897], [0.0, 2.961, 2.931], [-6.076, 2.961, 2.931], [-3.038, 2.961, 2.931], [0.0, 5.772, 3.02], [-6.076, 5.772, 3.02], [-3.038, 5.772, 3.02], [-7.596, 0.006, 4.054], [-4.557, 0.006, 4.054], [-1.519, 0.006, 4.054], [0.0, 2.826, 4.864], [-6.076, 2.826, 4.864], [-3.038, 2.826, 4.864], [-7.596, 1.616, 4.931], [-4.557, 1.616, 4.931], [-1.519, 1.616, 4.931], [-7.6, 4.226, 5.037], [-4.552, 4.226, 5.035], [-1.521, 4.225, 5.033], [-6.07, 3.047, 6.85], [-0.013, 3.04, 6.859], [-3.03, 3.037, 6.863], [-6.071, 5.628, 6.928], [-0.013, 5.636, 6.941], [-3.032, 5.64, 6.943], [-7.602, 4.44, 7.056], [-4.549, 4.435, 7.064], [-1.525, 4.43, 7.067], [-6.065, 1.439, 7.771], [-0.026, 1.44, 7.807], [-3.016, 1.44, 7.822], [-7.593, 1.469, 8.769], [-4.555, 1.471, 8.802], [-1.518, 1.471, 8.871], [-7.597, 4.326, 8.99], [-4.545, 4.327, 9.012], [-1.53, 4.328, 9.024], [-6.078, 4.338, 10.049], [-9.112, 4.339, 10.058], [-3.04, 4.339, 10.098], [-7.597, 1.443, 10.657], [-4.565, 1.442, 10.705], [-6.086, 0.187, 10.888], [-6.088, 2.692, 10.913], [-9.08, 0.175, 10.926], [-9.083, 2.704, 10.944], [-3.058, 0.179, 10.971], [-1.51, 1.442, 10.834], [-3.06, 2.703, 10.993], [-1.294, 1.409, 13.141], [-0.943, 4.296, 13.276], [-5.505, 4.31, 13.305], [-5.644, 1.388, 13.333], [-7.979, 2.704, 14.123], [-7.766, 5.617, 14.134], [-3.215, 5.601, 14.169], [-3.428, 2.733, 14.185], [-8.98, 4.243, 14.588], [-4.423, 4.252, 14.615], [-6.763, 1.342, 14.624], [-2.209, 1.344, 14.624], [-0.866, 0.041, 15.484], [-1.2, 2.891, 15.508], [-5.438, 5.803, 15.54], [-5.776, 2.907, 15.532], [-3.6, 4.329, 16.485], [-8.161, 4.325, 16.454], [-3.064, 1.411, 16.476], [-7.612, 1.42, 16.458], [-4.482, 0.196, 17.245], [-9.05, 0.192, 17.219], [-6.728, 3.097, 17.235], [-2.169, 3.091, 17.229], [-5.359, 1.879, 18.004], [-0.803, 1.87, 17.99], [-5.853, 4.777, 17.996], [-1.298, 4.777, 17.994], [-3.572, 0.384, 19.002], [-8.143, 0.379, 18.973], [-3.07, 3.286, 18.989], [-7.644, 3.284, 18.983], [-4.445, 2.073, 19.758], [-9.009, 2.058, 19.746], [-6.769, 4.969, 19.742], [-2.207, 4.968, 19.759], [-5.343, 3.749, 20.514], [-0.773, 3.734, 20.526], [-5.882, 0.836, 20.497], [-1.319, 0.831, 20.528]]}, "structure_relaxed_in_r2scan": {"lattice_angstrom": [[0.0, 5.808, 0.0], [-9.115, 0.0, 0.0], [-0.726, 0.79, 36.978]], "species": ["O", "O", "O", "O", "Os", "Os", "Os", "Os", "O", "O", "O", "O", "O", "O", "O", "O", "O", "Ga", "O", "O", "O", "O", "O", "Ga", "Ga", "Ga", "Ga", "Ga", "O", "O", "O", "O", "O", "O", "Ga", "Ga", "Ga", "Ga", "Ga", "Ga", "O", "O", "O", "O", "O", "O", "O", "O", "O", "O", "O", "O", "Ga", "Ga", "Ga", "Ga", "Ga", "Ga", "O", "O", "O", "O", "O", "O", "Ga", "Ga", "Ga", "Ga", "Ga", "Ga", "O", "O", "O", "O", "O", "O", "O", "O", "O", "O", "O", "O", "Ga", "Ga", "Ga", "Ga", "Ga", "Ga", "O", "O", "O", "O", "O", "O", "Ga", "Ga", "Ga", "Ga", "Ga", "Ga", "O", "O", "O", "O", "O", "O", "O", "O", "O", "O", "O", "O", "Ga", "Ga", "Ga", "Ga", "Ga", "Ga", "O", "O", "O", "O", "O", "O", "Ga", "Ga", "Ga", "Ga", "Ga", "O", "O", "O", "O", "O", "Ga", "O", "O", "O", "O", "O", "O", "O", "O", "O", "Os", "Os", "Os", "Os", "O", "O", "O", "O", "O", "O", "O", "O", "Os", "Os", "Os", "Os", "O", "O", "O", "O", "O", "O", "O", "O", "Os", "Os", "Os", "Os", "O", "O", "O", "O"], "cartesian_positions_angstrom": [[-7.356, 1.58, -15.506], [-6.979, 4.497, -15.517], [-2.794, 1.596, -15.491], [-2.406, 4.474, -15.482], [-3.764, 3.236, -14.628], [-8.317, 3.232, -14.635], [-6.004, 0.329, -14.629], [-1.449, 0.328, -14.606], [-5.028, 1.848, -14.203], [-4.754, 4.754, -14.208], [-0.19, 4.749, -14.18], [-0.456, 1.849, -14.169], [-7.244, 3.032, -13.334], [-7.027, 0.1, -13.298], [-2.482, 0.114, -13.282], [-2.808, 3.016, -13.22], [-4.569, 1.67, -10.992], [-3.032, 2.925, -10.78], [-4.569, 4.187, -10.973], [-1.498, 1.667, -10.955], [-1.497, 4.188, -10.941], [-7.604, 1.671, -10.929], [-7.605, 4.18, -10.902], [-6.081, 2.926, -10.707], [-0.001, 2.922, -10.67], [-4.558, 0.029, -10.095], [-1.517, 0.028, -10.069], [-7.597, 0.028, -10.054], [-3.045, 0.046, -9.025], [-6.066, 0.047, -9.015], [-0.003, 0.047, -9.0], [-3.039, 2.909, -8.854], [-6.075, 2.907, -8.812], [-9.114, 2.908, -8.787], [-4.545, 2.946, -7.813], [-1.538, 2.946, -7.802], [-7.589, 2.947, -7.781], [-3.041, 5.764, -7.061], [-6.07, 5.762, -7.058], [-0.003, 5.759, -7.053], [-4.553, 4.559, -6.954], [-1.528, 4.561, -6.952], [-7.591, 4.566, -6.944], [-4.552, 1.344, -6.87], [-1.528, 1.342, -6.866], [-7.592, 1.338, -6.861], [-3.039, 0.164, -5.036], [-0.002, 0.163, -5.038], [-6.072, 0.163, -5.037], [-3.038, 2.77, -4.931], [0.0, 2.77, -4.931], [-6.076, 2.77, -4.931], [-1.519, 1.561, -4.864], [-7.596, 1.561, -4.864], [-4.557, 1.561, -4.864], [-3.038, 4.38, -4.054], [0.0, 4.38, -4.054], [-6.076, 4.38, -4.054], [-1.519, 4.423, -3.02], [-7.596, 4.423, -3.02], [-4.557, 4.423, -3.02], [-1.519, 1.426, -2.931], [-7.596, 1.426, -2.931], [-4.557, 1.426, -2.931], [0.0, 1.469, -1.897], [-6.076, 1.469, -1.897], [-3.038, 1.469, -1.897], [-1.519, 4.288, -1.087], [-7.596, 4.288, -1.087], [-4.557, 4.288, -1.087], [0.0, 3.079, -1.02], [-6.076, 3.079, -1.02], [-3.038, 3.079, -1.02], [0.0, 5.69, -0.913], [-6.076, 5.69, -0.913], [-3.038, 5.69, -0.913], [-1.519, 4.504, 0.913], [-7.596, 4.504, 0.913], [-4.557, 4.504, 0.913], [-1.519, 1.308, 1.02], [-7.596, 1.308, 1.02], [-4.557, 1.308, 1.02], [0.0, 0.099, 1.087], [-6.076, 0.099, 1.087], [-3.038, 0.099, 1.087], [-1.519, 2.918, 1.897], [-7.596, 2.918, 1.897], [-4.557, 2.918, 1.897], [0.0, 2.961, 2.931], [-6.076, 2.961, 2.931], [-3.038, 2.961, 2.931], [0.0, 5.772, 3.02], [-6.076, 5.772, 3.02], [-3.038, 5.772, 3.02], [-7.596, 0.006, 4.054], [-4.557, 0.006, 4.054], [-1.519, 0.006, 4.054], [0.0, 2.826, 4.864], [-6.076, 2.826, 4.864], [-3.038, 2.826, 4.864], [-7.596, 1.616, 4.931], [-4.557, 1.616, 4.931], [-1.519, 1.616, 4.931], [-7.598, 4.224, 5.038], [-4.553, 4.223, 5.037], [-1.52, 4.223, 5.036], [-6.072, 3.048, 6.861], [-0.009, 3.045, 6.866], [-3.033, 3.042, 6.87], [-6.071, 5.628, 6.944], [-0.008, 5.633, 6.952], [-3.033, 5.636, 6.954], [-7.598, 4.436, 7.052], [-4.55, 4.432, 7.058], [-1.522, 4.43, 7.061], [-6.068, 1.439, 7.781], [-0.018, 1.44, 7.802], [-3.025, 1.44, 7.814], [-7.594, 1.477, 8.786], [-4.555, 1.478, 8.813], [-1.519, 1.476, 8.854], [-7.597, 4.336, 8.999], [-4.545, 4.336, 9.015], [-1.525, 4.337, 9.024], [-6.076, 4.353, 10.054], [-9.111, 4.354, 10.066], [-3.037, 4.353, 10.095], [-7.595, 1.46, 10.669], [-4.56, 1.457, 10.708], [-6.084, 0.201, 10.901], [-6.084, 2.711, 10.93], [-9.091, 0.194, 10.936], [-9.091, 2.715, 10.952], [-3.048, 0.195, 10.973], [-1.511, 1.458, 10.779], [-3.048, 2.713, 10.993], [-1.26, 1.383, 13.218], [-0.929, 4.282, 13.281], [-5.474, 4.297, 13.298], [-5.693, 1.363, 13.331], [-8.02, 2.543, 14.168], [-7.751, 5.452, 14.178], [-3.202, 5.45, 14.209], [-3.477, 2.548, 14.203], [-9.011, 4.066, 14.604], [-4.452, 4.067, 14.629], [-6.763, 1.161, 14.635], [-2.214, 1.161, 14.628], [-0.857, -0.08, 15.48], [-1.243, 2.801, 15.49], [-5.426, 5.707, 15.517], [-5.804, 2.815, 15.506], [-3.617, 4.296, 16.512], [-8.177, 4.293, 16.492], [-3.051, 1.386, 16.505], [-7.611, 1.391, 16.497], [-4.49, 0.161, 17.244], [-9.052, 0.161, 17.226], [-6.736, 3.067, 17.236], [-2.176, 3.065, 17.233], [-5.358, 1.885, 17.994], [-0.803, 1.881, 17.987], [-5.871, 4.785, 17.99], [-1.311, 4.788, 17.988], [-3.586, 0.401, 18.994], [-8.151, 0.401, 18.978], [-3.075, 3.304, 18.989], [-7.643, 3.304, 18.984], [-4.453, 2.124, 19.744], [-9.015, 2.116, 19.739], [-6.773, 5.027, 19.736], [-2.211, 5.026, 19.747], [-5.329, 3.805, 20.471], [-0.772, 3.793, 20.478], [-5.899, 0.894, 20.467], [-1.338, 0.891, 20.483]]}}, {"contact_face": "(101)", "contact_strains_percent": [5.8, 2.0], "area_angstrom2": 52.9, "formula": "Ga48O112Os16", "electron_barrier_eV": 2.7, "hole_barrier_eV": 1.49, "interface_energy_J_per_m2": 0.68, "k_mesh": [6, 4, 1], "largest_force_eV_per_angstrom": 0.067, "relaxation_settled": true, "thickest_mixed_layer_angstrom": 0.0, "contact_atoms": 56, "contact_atoms_over_3.6_angstrom_from_the_semiconductors": 40, "structure_from_the_learned_potential": {"lattice_angstrom": [[0.0, 5.808, 0.0], [-9.115, 0.0, 0.0], [2.305, 1.993, 37.002]], "species": ["O", "O", "O", "O", "Os", "Os", "Os", "Os", "O", "O", "O", "O", "O", "O", "O", "O", "O", "Ga", "O", "O", "O", "O", "O", "Ga", "Ga", "Ga", "Ga", "Ga", "O", "O", "O", "O", "O", "O", "Ga", "Ga", "Ga", "Ga", "Ga", "Ga", "O", "O", "O", "O", "O", "O", "O", "O", "O", "O", "O", "O", "Ga", "Ga", "Ga", "Ga", "Ga", "Ga", "O", "O", "O", "O", "O", "O", "Ga", "Ga", "Ga", "Ga", "Ga", "Ga", "O", "O", "O", "O", "O", "O", "O", "O", "O", "O", "O", "O", "Ga", "Ga", "Ga", "Ga", "Ga", "Ga", "O", "O", "O", "O", "O", "O", "Ga", "Ga", "Ga", "Ga", "Ga", "Ga", "O", "O", "O", "O", "O", "O", "O", "O", "O", "O", "O", "O", "Ga", "Ga", "Ga", "Ga", "Ga", "Ga", "O", "O", "O", "O", "O", "O", "Ga", "Ga", "Ga", "Ga", "Ga", "O", "O", "O", "O", "O", "Ga", "O", "O", "O", "O", "O", "O", "O", "O", "O", "Os", "Os", "Os", "Os", "O", "O", "O", "O", "O", "O", "O", "O", "Os", "Os", "Os", "Os", "O", "O", "O", "O", "O", "O", "O", "O", "Os", "Os", "Os", "Os", "O", "O", "O", "O"], "cartesian_positions_angstrom": [[-4.29, 4.43, -15.547], [-3.957, 1.513, -15.55], [-8.828, 4.413, -15.518], [-8.491, 1.558, -15.502], [-0.722, 2.86, -14.634], [-5.278, 2.862, -14.634], [-7.496, -0.045, -14.595], [-2.938, -0.041, -14.624], [-1.94, 4.252, -14.192], [-1.734, 1.315, -14.184], [-6.286, 1.335, -14.146], [-6.491, 4.23, -14.133], [-4.157, 2.92, -13.347], [-4.021, 0.022, -13.316], [-8.576, 0.016, -13.286], [-8.907, 2.935, -13.168], [-1.538, 1.687, -10.99], [-9.107, 2.944, -10.825], [-1.538, 4.206, -10.969], [-7.565, 1.682, -10.95], [-7.566, 4.208, -10.926], [-4.568, 1.694, -10.911], [-4.568, 4.2, -10.893], [-3.047, 2.944, -10.704], [-6.079, 2.944, -10.661], [-1.519, 0.048, -10.098], [-7.592, 0.047, -10.061], [-4.558, 0.048, -10.049], [-0.009, 0.061, -9.025], [-3.025, 0.059, -9.012], [-6.078, 0.06, -8.992], [-0.001, 2.916, -8.868], [-3.038, 2.917, -8.803], [-6.076, 2.917, -8.773], [-1.5, 2.949, -7.82], [-7.622, 2.949, -7.806], [-4.549, 2.95, -7.772], [-0.005, 5.766, -7.068], [-3.03, 5.76, -7.064], [-6.081, 5.756, -7.056], [-1.513, 4.556, -6.941], [-7.608, 4.56, -6.94], [-4.552, 4.566, -6.926], [-1.513, 1.351, -6.862], [-7.608, 1.348, -6.859], [-4.552, 1.342, -6.85], [-3.032, 0.162, -5.034], [-0.001, 0.162, -5.032], [-6.08, 0.161, -5.036], [-3.038, 2.77, -4.931], [0.0, 2.77, -4.931], [-6.076, 2.77, -4.931], [-1.519, 1.561, -4.864], [-7.596, 1.561, -4.864], [-4.557, 1.561, -4.864], [-3.038, 4.38, -4.054], [0.0, 4.38, -4.054], [-6.076, 4.38, -4.054], [-1.519, 4.423, -3.02], [-7.596, 4.423, -3.02], [-4.557, 4.423, -3.02], [-1.519, 1.426, -2.931], [-7.596, 1.426, -2.931], [-4.557, 1.426, -2.931], [0.0, 1.469, -1.897], [-6.076, 1.469, -1.897], [-3.038, 1.469, -1.897], [-1.519, 4.288, -1.087], [-7.596, 4.288, -1.087], [-4.557, 4.288, -1.087], [0.0, 3.079, -1.02], [-6.076, 3.079, -1.02], [-3.038, 3.079, -1.02], [0.0, 5.69, -0.913], [-6.076, 5.69, -0.913], [-3.038, 5.69, -0.913], [-1.519, 4.504, 0.913], [-7.596, 4.504, 0.913], [-4.557, 4.504, 0.913], [-1.519, 1.308, 1.02], [-7.596, 1.308, 1.02], [-4.557, 1.308, 1.02], [0.0, 0.099, 1.087], [-6.076, 0.099, 1.087], [-3.038, 0.099, 1.087], [-1.519, 2.918, 1.897], [-7.596, 2.918, 1.897], [-4.557, 2.918, 1.897], [0.0, 2.961, 2.931], [-6.076, 2.961, 2.931], [-3.038, 2.961, 2.931], [0.0, 5.772, 3.02], [-6.076, 5.772, 3.02], [-3.038, 5.772, 3.02], [-7.596, 0.006, 4.054], [-4.557, 0.006, 4.054], [-1.519, 0.006, 4.054], [0.0, 2.826, 4.864], [-6.076, 2.826, 4.864], [-3.038, 2.826, 4.864], [-7.596, 1.616, 4.931], [-4.557, 1.616, 4.931], [-1.519, 1.616, 4.931], [-7.59, 4.225, 5.036], [-4.559, 4.225, 5.034], [-1.523, 4.226, 5.037], [-9.108, 3.045, 6.85], [-3.05, 3.039, 6.859], [-6.069, 3.036, 6.863], [-9.109, 5.629, 6.927], [-3.051, 5.635, 6.941], [-6.07, 5.64, 6.943], [-1.525, 4.44, 7.056], [-7.588, 4.435, 7.064], [-4.563, 4.43, 7.068], [-9.103, 1.438, 7.772], [-3.063, 1.439, 7.807], [-6.054, 1.439, 7.821], [-1.516, 1.469, 8.772], [-7.593, 1.47, 8.804], [-4.555, 1.471, 8.871], [-1.521, 4.326, 8.992], [-7.583, 4.327, 9.013], [-4.567, 4.326, 9.026], [-0.001, 4.34, 10.05], [-3.035, 4.339, 10.061], [-6.077, 4.338, 10.099], [-1.52, 1.443, 10.66], [-7.603, 1.443, 10.706], [-0.008, 0.188, 10.893], [-0.011, 2.694, 10.913], [-3.005, 0.176, 10.927], [-3.007, 2.704, 10.949], [-6.095, 0.178, 10.972], [-4.548, 1.441, 10.83], [-6.097, 2.701, 10.993], [-4.337, 1.449, 13.151], [-3.992, 4.377, 13.283], [-8.554, 4.368, 13.312], [-8.693, 1.466, 13.339], [-1.913, 0.153, 14.128], [-1.703, 3.045, 14.146], [-6.268, 3.061, 14.178], [-6.475, 0.123, 14.184], [-2.915, 4.426, 14.596], [-7.472, 4.416, 14.622], [-0.696, 1.518, 14.63], [-5.257, 1.516, 14.628], [-3.915, 2.82, 15.493], [-4.25, 5.776, 15.515], [-8.487, 2.865, 15.549], [-8.823, 5.763, 15.542], [-6.111, 1.448, 16.479], [-1.545, 1.438, 16.464], [-6.646, 4.34, 16.49], [-2.09, 4.343, 16.459], [-2.984, 2.67, 17.227], [-7.53, 2.666, 17.254], [-5.216, 5.579, 17.238], [-0.66, 5.572, 17.244], [-3.851, 0.992, 18.0], [-8.406, 0.984, 18.013], [-4.348, 3.892, 18.001], [-8.9, 3.893, 18.004], [-6.122, 5.387, 18.996], [-1.582, 5.39, 18.989], [-6.615, 2.481, 19.009], [-2.073, 2.487, 18.98], [-2.942, 0.81, 19.756], [-7.492, 0.794, 19.767], [-5.253, 3.708, 19.767], [-0.702, 3.707, 19.75], [-3.82, 4.942, 20.533], [-8.389, 4.926, 20.521], [-4.366, 2.039, 20.537], [-8.929, 2.035, 20.506]]}, "structure_relaxed_in_r2scan": {"lattice_angstrom": [[0.0, 5.808, 0.0], [-9.115, 0.0, 0.0], [2.304, 1.978, 36.986]], "species": ["O", "O", "O", "O", "Os", "Os", "Os", "Os", "O", "O", "O", "O", "O", "O", "O", "O", "O", "Ga", "O", "O", "O", "O", "O", "Ga", "Ga", "Ga", "Ga", "Ga", "O", "O", "O", "O", "O", "O", "Ga", "Ga", "Ga", "Ga", "Ga", "Ga", "O", "O", "O", "O", "O", "O", "O", "O", "O", "O", "O", "O", "Ga", "Ga", "Ga", "Ga", "Ga", "Ga", "O", "O", "O", "O", "O", "O", "Ga", "Ga", "Ga", "Ga", "Ga", "Ga", "O", "O", "O", "O", "O", "O", "O", "O", "O", "O", "O", "O", "Ga", "Ga", "Ga", "Ga", "Ga", "Ga", "O", "O", "O", "O", "O", "O", "Ga", "Ga", "Ga", "Ga", "Ga", "Ga", "O", "O", "O", "O", "O", "O", "O", "O", "O", "O", "O", "O", "Ga", "Ga", "Ga", "Ga", "Ga", "Ga", "O", "O", "O", "O", "O", "O", "Ga", "Ga", "Ga", "Ga", "Ga", "O", "O", "O", "O", "O", "Ga", "O", "O", "O", "O", "O", "O", "O", "O", "O", "Os", "Os", "Os", "Os", "O", "O", "O", "O", "O", "O", "O", "O", "Os", "Os", "Os", "Os", "O", "O", "O", "O", "O", "O", "O", "O", "Os", "Os", "Os", "Os", "O", "O", "O", "O"], "cartesian_positions_angstrom": [[-4.32, 4.325, -15.51], [-3.944, 1.407, -15.52], [-8.872, 4.309, -15.493], [-8.484, 1.43, -15.486], [-0.728, 2.668, -14.631], [-5.28, 2.673, -14.638], [-7.526, -0.231, -14.61], [-2.967, -0.233, -14.633], [-1.99, 4.057, -14.206], [-1.718, 1.151, -14.209], [-6.267, 1.155, -14.182], [-6.533, 4.056, -14.172], [-4.209, 2.875, -13.335], [-3.991, -0.006, -13.303], [-8.559, -0.02, -13.286], [-8.886, 2.89, -13.224], [-1.532, 1.701, -10.993], [-9.109, 2.959, -10.78], [-1.531, 4.219, -10.974], [-7.573, 1.701, -10.96], [-7.575, 4.221, -10.935], [-4.566, 1.709, -10.922], [-4.565, 4.218, -10.909], [-3.042, 2.958, -10.706], [-6.077, 2.962, -10.67], [-1.519, 0.061, -10.096], [-7.593, 0.062, -10.07], [-4.558, 0.063, -10.055], [-0.006, 0.071, -9.026], [-3.027, 0.069, -9.016], [-6.08, 0.072, -9.001], [0.0, 2.926, -8.854], [-3.037, 2.928, -8.812], [-6.076, 2.928, -8.787], [-1.506, 2.955, -7.813], [-7.614, 2.955, -7.802], [-4.55, 2.955, -7.78], [-0.002, 5.773, -7.064], [-3.031, 5.769, -7.06], [-6.079, 5.766, -7.055], [-1.513, 4.568, -6.956], [-7.604, 4.571, -6.953], [-4.552, 4.575, -6.946], [-1.514, 1.352, -6.87], [-7.604, 1.35, -6.866], [-4.552, 1.346, -6.861], [-3.034, 0.165, -5.038], [-0.001, 0.165, -5.036], [-6.079, 0.164, -5.039], [-3.038, 2.77, -4.931], [0.0, 2.77, -4.931], [-6.076, 2.77, -4.931], [-1.519, 1.561, -4.864], [-7.596, 1.561, -4.864], [-4.557, 1.561, -4.864], [-3.038, 4.38, -4.054], [0.0, 4.38, -4.054], [-6.076, 4.38, -4.054], [-1.519, 4.423, -3.02], [-7.596, 4.423, -3.02], [-4.557, 4.423, -3.02], [-1.519, 1.426, -2.931], [-7.596, 1.426, -2.931], [-4.557, 1.426, -2.931], [0.0, 1.469, -1.897], [-6.076, 1.469, -1.897], [-3.038, 1.469, -1.897], [-1.519, 4.288, -1.087], [-7.596, 4.288, -1.087], [-4.557, 4.288, -1.087], [0.0, 3.079, -1.02], [-6.076, 3.079, -1.02], [-3.038, 3.079, -1.02], [0.0, 5.69, -0.913], [-6.076, 5.69, -0.913], [-3.038, 5.69, -0.913], [-1.519, 4.504, 0.913], [-7.596, 4.504, 0.913], [-4.557, 4.504, 0.913], [-1.519, 1.308, 1.02], [-7.596, 1.308, 1.02], [-4.557, 1.308, 1.02], [0.0, 0.099, 1.087], [-6.076, 0.099, 1.087], [-3.038, 0.099, 1.087], [-1.519, 2.918, 1.897], [-7.596, 2.918, 1.897], [-4.557, 2.918, 1.897], [0.0, 2.961, 2.931], [-6.076, 2.961, 2.931], [-3.038, 2.961, 2.931], [0.0, 5.772, 3.02], [-6.076, 5.772, 3.02], [-3.038, 5.772, 3.02], [-7.596, 0.006, 4.054], [-4.557, 0.006, 4.054], [-1.519, 0.006, 4.054], [0.0, 2.826, 4.864], [-6.076, 2.826, 4.864], [-3.038, 2.826, 4.864], [-7.596, 1.616, 4.931], [-4.557, 1.616, 4.931], [-1.519, 1.616, 4.931], [-7.591, 4.222, 5.038], [-4.558, 4.221, 5.036], [-1.521, 4.222, 5.039], [-9.11, 3.044, 6.861], [-3.046, 3.039, 6.866], [-6.071, 3.037, 6.869], [-9.109, 5.622, 6.947], [-3.046, 5.626, 6.953], [-6.071, 5.629, 6.956], [-1.521, 4.43, 7.055], [-7.588, 4.427, 7.06], [-4.56, 4.424, 7.064], [-9.107, 1.434, 7.781], [-3.056, 1.434, 7.801], [-6.064, 1.434, 7.813], [-1.518, 1.463, 8.787], [-7.594, 1.463, 8.812], [-4.557, 1.464, 8.853], [-1.521, 4.318, 9.001], [-7.584, 4.32, 9.016], [-4.564, 4.319, 9.026], [-0.0, 4.329, 10.056], [-3.036, 4.329, 10.069], [-6.076, 4.33, 10.096], [-1.519, 1.43, 10.67], [-7.599, 1.433, 10.708], [-0.008, 0.174, 10.911], [-0.008, 2.683, 10.923], [-3.017, 0.17, 10.935], [-3.015, 2.69, 10.959], [-6.087, 0.171, 10.975], [-4.55, 1.432, 10.778], [-6.088, 2.69, 10.994], [-4.306, 1.483, 13.224], [-3.976, 4.393, 13.286], [-8.521, 4.38, 13.304], [-8.742, 1.498, 13.335], [-1.951, 0.321, 14.174], [-1.683, 3.22, 14.184], [-6.249, 3.223, 14.211], [-6.524, 0.316, 14.208], [-2.943, 4.607, 14.61], [-7.499, 4.605, 14.634], [-0.695, 1.703, 14.64], [-5.261, 1.704, 14.632], [-3.903, 2.944, 15.485], [-4.291, 5.871, 15.493], [-8.474, 2.965, 15.522], [-8.85, 5.857, 15.51], [-6.098, 1.478, 16.51], [-1.541, 1.476, 16.504], [-6.666, 4.378, 16.518], [-2.108, 4.379, 16.497], [-2.984, 2.704, 17.231], [-7.537, 2.703, 17.249], [-5.222, 5.607, 17.237], [-0.668, 5.606, 17.24], [-3.851, 0.984, 17.993], [-8.405, 0.98, 18.0], [-4.358, 3.885, 17.994], [-8.918, 3.888, 17.996], [-6.123, 5.367, 18.992], [-1.576, 5.367, 18.987], [-6.633, 2.463, 18.998], [-2.083, 2.463, 18.983], [-2.947, 0.748, 19.744], [-7.499, 0.739, 19.75], [-5.258, 3.647, 19.752], [-0.706, 3.646, 19.741], [-3.818, 4.878, 20.482], [-8.377, 4.868, 20.476], [-4.386, 1.972, 20.486], [-8.947, 1.969, 20.47]]}}], "notes_on_the_results": {"notes": ["the search could add or remove atoms at the chemical potentials given, as if from a reservoir, and the interface energy includes what that gained; had the two crystals been their only source, with pure elements left over, the same cells would give 1.64 J/m², or less if those elements reacted in turn", "the valence edge is the highest level on the k-mesh, without spin–orbit coupling, so the gap and the hole barrier may be a little over this method's converged values"]}, "run_times": ["structure search with the learned potential PET-MAD, 2 runs (176 atoms): 1,156 to 1,333 s each on 16 vCPUs (AMD EPYC).", "r²SCAN relaxation, 2 runs (176 atoms): 340 to 364 s each on 16 vCPUs (AMD EPYC).", "r²SCAN single point (176 atoms): 914 s on 16 vCPUs (AMD EPYC).", "r²SCAN single point (176 atoms): 239 s on 16 vCPUs (AMD EPYC)."]}